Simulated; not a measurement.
{"material": "amorphous Co₈₅B₁₅", "nominal_atomic_percent": {"B": 15.0, "Co": 85.0}, "how_its_cells_were_made": "The learned potential PET-OMat-S 1.0 cooled 4 melts of about 100 atoms (starting temperature 2400 to 2700 K) at 67 to 75 K/ps, with its pressure corrected to DFT's, to 45% of their starting temperature, and then to 300 K in a few ps. VASP, in r²SCAN at one k-point, with collinear spin from a ferromagnetic start, then relaxed each glass's atoms and volume at 0 K. So fast a quench leaves more disorder than a real glass has, and the composition may really crystallise or unmix.", "cell": "Number 1 of 4. One cell's values scatter about the glass's.", "atoms_in_the_cell": {"B": 15, "Co": 85}, "structure": {"method": "A learned potential's quench, relaxed in r²SCAN by VASP.", "cubic_cell_side_angstrom": 10.023, "positions_angstrom": {"B": [[9.38, 3.51, 5.28], [6.14, 8.37, 6.83], [2.32, 5.14, 7.41], [7.12, 3.14, 2.12], [9.69, 6.14, 2.54], [4.8, 1.6, 5.13], [9.96, 2.88, 6.91], [5.79, 5.25, 6.43], [4.43, 6.01, 3.66], [5.3, 0.28, 1.39], [3.63, 9.08, 3.91], [7.85, 0.51, 8.42], [8.54, 5.17, 8.81], [2.66, 9.73, 6.86], [2.26, 7.62, 1.45]], "Co": [[1.26, 2.32, 4.46], [1.62, 2.74, 2.22], [4.28, 8.78, 7.71], [3.6, 2.78, 9.35], [0.99, 6.39, 4.21], [9.38, 9.28, 9.24], [8.0, 4.87, 2.7], [2.96, 5.82, 5.62], [6.79, 4.41, 7.95], [2.47, 7.18, 7.75], [0.77, 9.76, 4.85], [9.44, 3.41, 8.93], [1.48, 1.34, 6.65], [4.81, 4.45, 4.9], [7.22, 1.12, 2.3], [6.1, 0.43, 7.46], [6.47, 6.45, 1.67], [2.87, 7.3, 3.37], [4.21, 4.4, 7.55], [8.43, 2.58, 3.77], [5.19, 7.87, 3.46], [4.48, 0.33, 9.52], [7.34, 4.06, 0.36], [0.49, 8.17, 2.75], [0.26, 4.28, 3.41], [6.74, 0.11, 0.05], [8.53, 7.56, 0.77], [5.63, 2.79, 6.5], [3.88, 1.36, 7.37], [1.39, 9.45, 0.96], [9.34, 7.95, 5.26], [1.8, 3.19, 8.01], [9.0, 4.76, 6.93], [6.05, 2.7, 3.82], [3.27, 8.03, 9.71], [4.89, 7.02, 5.75], [5.41, 4.53, 2.47], [5.41, 2.35, 1.22], [5.16, 4.73, 9.9], [9.13, 7.14, 8.15], [8.89, 5.68, 4.77], [0.03, 1.08, 2.75], [6.95, 8.41, 4.93], [4.92, 9.48, 5.56], [8.21, 1.78, 9.98], [3.13, 1.32, 1.12], [1.53, 5.79, 1.75], [2.12, 0.09, 8.83], [7.85, 2.29, 7.24], [5.52, 8.05, 0.18], [2.2, 0.33, 2.98], [0.74, 8.87, 7.2], [3.79, 9.0, 1.77], [0.67, 6.54, 6.47], [7.28, 4.05, 5.41], [2.72, 4.66, 3.54], [0.69, 5.39, 8.57], [8.23, 7.4, 3.18], [8.94, 9.71, 1.43], [8.36, 9.53, 6.69], [1.14, 4.27, 5.85], [2.94, 5.53, 9.49], [1.33, 3.85, 0.25], [9.33, 1.39, 5.55], [5.1, 6.57, 8.2], [3.43, 3.98, 1.35], [4.06, 6.43, 1.49], [7.07, 6.3, 9.44], [0.64, 1.52, 0.24], [8.5, 9.79, 3.88], [3.68, 2.5, 3.4], [9.4, 5.36, 0.62], [7.13, 8.43, 8.52], [2.6, 8.24, 5.58], [3.18, 3.04, 5.76], [7.3, 6.64, 6.66], [9.29, 3.06, 1.56], [5.01, 0.49, 3.34], [0.91, 7.41, 9.79], [3.03, 0.67, 5.05], [9.8, 1.15, 8.08], [6.54, 6.02, 4.25], [6.73, 8.88, 2.16], [5.92, 2.38, 8.89], [6.89, 0.96, 5.17]]}}, "density": {"method": "The volume that VASP's r²SCAN gave after the learned potential's quench.", "known_error": "Against 31 measured amorphous metals it was 3% high on average, and its root-mean-square error in a change was 9%.", "g_per_cm3": 8.53}}